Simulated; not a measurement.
{"formula": "AgTi3S6", "space_group": "P-31c", "property": "surface energy and work function", "of": {"face": "(2 -1 -1 4)", "termination": "3 S, with AgTi3 at 0.24 Å beneath it as cut"}, "method": {"name": "r²SCAN on a slab", "program": "dft", "known_error": "In our r²SCAN tests, work functions were 0.2 eV too low on average and up to 0.7 (37 faces of 16 crystals), and five elements' mean surface energies within 21% of measurement; compounds' are untested."}, "notes": ["The surface stress is rough: in our test on one face of a metal, it went from 0.8 to 1.9 N/m with the mesh and the thickness.", "The cut breaks 6.7 Ti–S (2.42 to 2.47 Å), 4.4 Ag–S (2.68 Å) and 2.2 Ag–Ti (3.22 Å) bonds per nm², for the two new faces together.", "The slab is bare and stoichiometric. A learned potential (PET-OMat) chose its cut and starting positions, from which r²SCAN relaxed it. A reconstruction may have been missed, and no other thickness was tried."], "caution": "Some of these results are doubtful; see the notes after them.", "structure": {"cell": {"a": 5.95, "c": 12.784}, "sites": [["Ag", "2c", "1/3", "2/3", 0.25], ["Ti", "2b", 0, 0, 0], ["Ti", "4f", "1/3", "2/3", -0.0017], ["S", "12i", 0.0032, 0.333, 0.6112]], "relaxed_in": "r²SCAN", "starting_structure": "a calculated one from the Open Quantum Materials Database", "slab": {"atoms": 100, "thickness_A": 10.9, "surface_cell": {"a": 10.31, "b": 17.46, "gamma": 90.0}}}, "values": {"surface_energy_J_per_m2": 0.35, "work_function_eV": 5.26, "tensile_surface_stress_averaged_over_directions_N_per_m": 0.5, "outer_atoms_move_out_from_slab_middle_A": {"S": -0.04}}, "ground_state": {"method": "r²SCAN", "program": "dft", "energy_above_hull_meV_per_atom": 1, "magnetic_order": "none"}, "notes_on_the_results": {"notes": ["Relaxing moves Ag atoms by up to 1.1 Å, so the values are of a face that has rearranged, and may no longer end as it was cut.", "The atoms of so soft a crystal can stay where the learned potential left them, with forces under the limit, so the outer atoms' moves are unsure."]}, "run_times": {"this_property": ["The learned potential PET-OMat, first guess at the structure, which DFT may not use (20 atoms): 8 s on 4 vCPUs (Intel Xeon).", "The learned potential PET-OMat, screening and relaxations of candidate slabs, 3 runs (at most 112 atoms): from 85 s (1 face) to 6.8 min (14 faces) on 16 vCPUs, summing to 10 min.", "r²SCAN relaxation in a fixed cell, 4 runs (cell with vacuum): from 20 s (20 atoms, 49 k-points, 5 steps) to 2.9 min (100 atoms, 12 k-points, 6 steps) on 16 vCPUs (AMD EPYC), summing to 6.0 min.", "r²SCAN single point, 8 runs: from 16 s (20 atoms, 600 k-points) to 2.1 min (100 atoms, 24 k-points, cell with vacuum) on 16 vCPUs (AMD EPYC), summing to 9.7 min.", "Together these used 6.9 vCPU-hours.", "These runs were for 4 cuts of its faces together."]}}